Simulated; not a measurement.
{"material": "perovskite BaTiO₃ with 1 Zn for Ti and 2 La for Ba in 8 formula units, in the lowest arrangement found, stress-free", "wanted": "its permittivity, soft modes and gap, as a capacitor's dielectric", "series": ["perovskite ATiO₃ with 1 Zn for Ti and 2 La for A in 8 formula units, in the lowest arrangement found, stress-free: A changes", "perovskite BaTiO₃ with 1 M for Ti and 2 La for Ba in 8 formula units, in the lowest arrangement found, stress-free: M changes", "perovskite BaTiO₃ with 1 Zn for Ti in 8 formula units, made neutral, in the lowest arrangement found, stress-free: what makes it neutral changes", "perovskite BaMO₃ with 1 Zn for M and 2 La for Ba in 8 formula units, in the lowest arrangement found, stress-free: M changes"], "method": "Plane-wave PAW DFT in VASP 6.6.1 (a patched build, r10 and r13), at 0 K and without spin, in a neutral periodic cell, Ba₆La₂Ti₇ZnO₂₄. It has a cutoff of 600 eV, mostly the GW potentials, a correction for Pulay stress, and 8 k-points, moved a quarter of a step off Γ. The learned potential PET-MAD relaxed all 3 distinct arrangements of the added and missing atoms. It then searched for distortions from 40 shaken starts, and PBEsol relaxed its lowest minimum. As the cell repeats, its added La and Zn atoms form endless rows of sites under 4 Å apart. Each functional relaxed the atoms and the lattice itself, and went on downhill wherever a vibration at Γ was unstable, alone or with a strain, whose stiffness was taken from the learned potential. So only distortions with this cell's period were tried. Force constants are by central differences: along all 117 directions in PBEsol, and along the soft and polar ones (18 in r²SCAN+rVV10 and 17 in the LDA) in the others, with PBEsol's between the rest. Optical permittivities and Born charges are by perturbation theory, which VASP doesn't have for meta-GGAs. So each permittivity that is labelled r²SCAN+rVV10 has that functional's structure and forces, but PBEsol's optical part and Born charges on that structure. For fields of 1 MV/cm, the atoms are relaxed at fixed strain under the field's forces on their zero-field Born charges, with the symmetry that the field leaves. Gaps are on a finer mesh through Γ. A hybrid's is for the r²SCAN+rVV10 structure, as PBEsol's gap there plus the hybrid's change from it on a coarse mesh. The dielectric-dependent hybrid is PBE0 with its share of exact exchange set to 1 over PBEsol's mean optical permittivity there. In r²SCAN+rVV10 the force on an atom of Zn has a numerical ripple as it crosses the real-space grid. That was measured by sliding the whole crystal rigidly, at one k-point, and taken off the force constants, though some of it remains in the structure and in the values in a field. ", "definitions": "Permittivities are relative and at fixed strain, for one domain with classical ions at 0 K, and have no part from moving walls, hopping defects or carriers. a, b and c are the conventional axes of the ideal perovskite structure, as this cell deforms them. Where it shears them, values along a, b and c are along the three perpendicular directions that lie nearest to them. A mean is a third of the trace. A numerical range is for every force constant being 0.1 eV/Å² stiffer or softer, and a permittivity is given as over a value where a direction that carries a dipole is too flat to resolve. The permittivity between two fields is the change in electric displacement over the change in field, each applied to the relaxed cell. An axis's soft mode is the lowest transverse vibration that gives at least a tenth of the ions' permittivity along it, or else the one that gives most. Where several give about a tenth, a slight change in the forces can change which that is. A negative frequency is an imaginary one. A polar distortion is one that allows a polarisation which the ions on their ideal sites wouldn't, and may be only a dopant's off-centring. Shifts are from the nearest ideal sites, less the anions' mean shift. Their polarisation has no part from the electrons, and includes that of the atoms that move around a dopant or vacancy, which isn't ferroelectricity. Space groups hold within 0.012 Å, and coordinations are Hoppe's effective ones. A cell's framework is the bonds of the cations on Ti's sites, up to 1.3 times each one's mean length. The cell counts as its phase while it keeps most of the ideal framework's bonds, gains few others, and keeps roughly its shape, so it may be tilted, distorted, or rebuilt around a dopant.", "known_errors": ["Against measurements, where the first method is judged by marks that were set beforehand. In these checks alone, a cell with any polar distortion counts as having a 1/ε of 0, since none of the measured crystals is ferroelectric.", "1/ε of titanates and KTaO₃ at room temperature, in r²SCAN+rVV10, PBEsol and the LDA: 5 values are off by a mean 46%, 61% and 32%, or with signs −43%, −61% and −12% (mark 20%). That misses. Scored again afterwards, with each polar cell's own permittivity: 5 values are off by a mean 36%, 42% and 32%, or with signs −33%, −41% and −12%.", "1/ε of rutile, titanates and BaZrO₃ under 50 K, in r²SCAN+rVV10, PBEsol and the LDA: 6 values are off by a mean 32%, 49% and 31%, or with signs −27%, −49% and −2.7% (mark 20%). That misses.", "1/ε between undoped oxides or their axes, in r²SCAN+rVV10, PBEsol and the LDA: 20 changes are off by 23%, 24% and 26% of their mean size (mark 50%); the sign is right in 20, 20 and 20 of 20 (mark 80%). That passes. Scored again afterwards, with each polar cell's own permittivity: 20 changes are off by 24%, 26% and 26% of their mean size; the sign is right in 20, 19 and 20 of 20.", "1/ε with doping or alloying, in rutile, perovskites and MgO, where Al in rutile has only a sign, in r²SCAN+rVV10, PBEsol and the LDA: 7 changes are off by 132%, 122% and 136% of their mean size (mark 50%); the sign is right in 8, 5 and 7 of 10 (mark 80%). That misses. Scored again afterwards, with each polar cell's own permittivity: 7 changes are off by 62%, 72% and 63% of their mean size; the sign is right in 8, 6 and 7 of 10.", "Whether a crystal, alloy or strained film is ferroelectric when cold, in r²SCAN+rVV10, PBEsol and the LDA: it's right in 17, 15 and 17 of 19 (mark 80%). That passes.", "SrTiO₃'s permittivity between ±1 MV/cm at room temperature, from a fit that is probably extrapolated, and which of two directions in rutile a field lowers more, in r²SCAN+rVV10, PBEsol and the LDA: 1 value is off by 39%, 54% and 17%, or with signs 39%, 54% and 17% (mark 30%); the sign is right in 1, 1 and 1 of 1 (mark 100%). That misses.", "Undoped oxides' soft modes at room temperature, in r²SCAN+rVV10, PBEsol and the LDA: 11 values are off by a mean 17%, 27% and 15%, or with signs −14%, −27% and −9% (mark 15%). That misses.", "Undoped oxides' lattice constants at room temperature, in r²SCAN+rVV10, PBEsol and the LDA: 12 values are off by a mean 0.2%, 0.3% and 1.2%, or with signs −0.2%, −0.3% and −1.2% (mark 0.5%). That passes.", "Undoped oxides' optical permittivity, which for the first method is PBEsol's on its structure, in r²SCAN+rVV10, PBEsol and the LDA: 7 values are off by a mean 15%, 16% and 15%, or with signs 15%, 16% and 15% (mark 10%). That misses.", "Undoped oxides' gaps, mostly optical ones, in HSE06, the dielectric-dependent hybrid, r²SCAN+rVV10, PBEsol and the LDA: 18 values are off by a mean 8%, 6%, 29%, 42% and 40%, or with signs −2.6%, 3.0%, −29%, −42% and −40% (mark 10%); 11 changes are off by 38%, 20%, 38%, 48% and 43% of their mean size (mark 50%); the sign is right in 10, 11, 10, 9 and 10 of 11 (mark 80%). That passes.", "A ferroelectric cell's permittivity is that of one frozen domain. So a dopant or strain that makes it more polar can lower it here, and yet raise it at room temperature, by bringing the Curie point nearer. No such permittivity has a check against measurements.", "A finer k-mesh moved a soft mode's force constant by up to 0.1 eV/Å² in rutile, anatase and SrTiO₃, which is about 3% of a permittivity of 100, and 30% of one of 1,000. Equivalent axes can differ by as much. Four cases were repeated whole on finer meshes, which moved their gaps by under 1%.", "In the first 63 repeats in Quantum ESPRESSO, with other potentials, PBEsol's 1/ε differed by a median 3%. Soft crystals differed more: KTaO₃'s permittivity was about 330 here and 2,500 there, and BaO's 109 and 75.", "A doped cell is one arrangement, and not an average over them. So the arrangement, and the cell's shape, can decide the sign of a change, and of a trend with the share.", "The learned potential slightly favours polar forms. Of the first 135 cells that were searched again from another seed, two ended lower, by 1 and 4 meV per formula unit. "], "doubts": ["Some of these results are doubtful; see the notes after them."], "static_permittivity_along_a_b_c": {"r²SCAN+rVV10": [51.8, 51.8, 276], "PBEsol": [54.3, 54.3, 344], "LDA": [65.6, 65.6, 560]}, "mean_static_permittivity": {"r²SCAN+rVV10": 126, "PBEsol": 151, "LDA": 229}, "principal_static_permittivities": {"r²SCAN+rVV10": [39.5, 61.7, 278], "PBEsol": [40.5, 65.9, 346], "LDA": [53.0, 77.5, 560]}, "optical_permittivity_along_a_b_c": {"PBEsol on the r²SCAN+rVV10 structure": [5.88, 5.88, 6.1], "PBEsol": [5.88, 5.88, 6.11], "LDA": [6.04, 6.04, 6.23]}, "along c (the most polarisable axis in PBEsol)": {"static_permittivity's_numerical_range": {"r²SCAN+rVV10": [244, 317], "PBEsol": [296, 412], "LDA": [435, 780]}, "permittivity_between_fields_of_±1_MV_per_cm": {"r²SCAN+rVV10": 186, "PBEsol": 188, "LDA": 171}, "polarisation_gained_in_each_field_uC_per_cm2": {"r²SCAN+rVV10": [10.23, 22.46], "PBEsol": [11.44, 21.62], "LDA": [13.4, 16.78]}, "energy_stored_in_each_field_J_per_cm3": {"r²SCAN+rVV10": [4.09, 4.68], "PBEsol": [4.43, 5.13], "LDA": [4.99, 5.36]}}, "soft_mode_along_a_b_c_per_cm": {"r²SCAN+rVV10": [215, 215, 69], "PBEsol": [142, 142, 59], "LDA": [147, 147, 49]}, "its_share_of_the_ions'_permittivity": {"r²SCAN+rVV10": [0.19, 0.19, 0.57], "PBEsol": [0.15, 0.15, 0.6], "LDA": [0.14, 0.14, 0.84]}, "the_cell's_lowest_and_highest_optical_vibration_per_cm": {"PBEsol": [59, 783]}, "gap_eV": {"r²SCAN+rVV10": 2.3, "PBEsol": 1.93, "LDA": 1.64, "HSE06": 3.52, "dielectric-dependent hybrid": 3.5}, "dielectric-dependent_hybrid's_share_of_exact_exchange": 0.168, "space_group": {"r²SCAN+rVV10": "Cm, with a polar distortion", "PBEsol": "Cm, with a polar distortion", "LDA": "Cm, with a polar distortion"}, "a_b_c_A": {"r²SCAN+rVV10": [3.997, 3.997, 3.961], "PBEsol": [3.986, 3.986, 3.946], "LDA": [3.941, 3.941, 3.916]}, "angles_deg": {"r²SCAN+rVV10": [90.0, 90.0, 89.7], "PBEsol": [90.0, 90.0, 89.6], "LDA": [90.0, 90.0, 89.7]}, "volume_per_formula_unit_A3": {"r²SCAN+rVV10": 63.27, "PBEsol": 62.69, "LDA": 60.83}, "mean_polar_shift_of_Ti_along_a_b_c_A": {"r²SCAN+rVV10": [-0.096, -0.096, 0.029], "PBEsol": [-0.099, -0.099, 0.024], "LDA": [-0.077, -0.077, 0.008]}, "polarisation_of_the_ions'_shifts_by_formal_charges_uC_per_cm2": {"r²SCAN+rVV10": 19.8, "PBEsol": 21.2, "LDA": 16.9}, "mean_angle_at_the_anions_that_join_octahedra_deg": {"r²SCAN+rVV10": 172.7, "PBEsol": 172.5, "LDA": 173.8}, "what_explains_them_in_r²SCAN+rVV10": {"by_element": {"Ba": {"mean_bond_A": 2.84, "shortest_bond_A": 2.74, "coordination": 11.8, "largest_shift_A": 0.1, "mean_PBEsol_born_charge_along_a_b_c_e": [2.86, 2.86, 2.8]}, "La": {"mean_bond_A": 2.691, "shortest_bond_A": 2.493, "coordination": 10.8, "largest_shift_A": 0.24, "mean_PBEsol_born_charge_along_a_b_c_e": [4.22, 4.22, 4.45]}, "Ti": {"mean_bond_A": 1.95, "shortest_bond_A": 1.853, "coordination": 5.5, "largest_shift_A": 0.19, "mean_PBEsol_born_charge_along_a_b_c_e": [6.05, 6.05, 6.48]}, "Zn": {"mean_bond_A": 2.097, "shortest_bond_A": 2.079, "coordination": 6.0, "largest_shift_A": 0.09, "mean_PBEsol_born_charge_along_a_b_c_e": [2.9, 2.9, 2.85]}, "O": {"largest_shift_A": 0.16, "mean_PBEsol_born_charge_along_a_b_c_e": [-2.95, -2.95, -3.08]}}, "framework's_bonds": {"ideal": 48, "lost": 0, "new": 0}, "valence_edge": {"over_the_mean_potential_at_the_oxygen_cores_eV": 122.42, "elements'_shares": {"O": 0.77, "Zn": 0.17, "Ti": 0.05}}, "conduction_edge": {"over_the_mean_potential_at_the_oxygen_cores_eV": 124.72, "elements'_shares": {"Ti": 0.91, "O": 0.07}}}, "changes": {"from": "perovskite BaTiO₃, stress-free", "1000 over the mean static permittivity": {"r²SCAN+rVV10": -12.6, "PBEsol": -11.3, "LDA": -6.8, "methods_agree_on_the_sign": "yes"}, "the permittivity between fields of ±1 MV/cm along the most polarisable axis": {"r²SCAN+rVV10": 132.6, "PBEsol": 121.6, "LDA": -88.0, "methods_agree_on_the_sign": "no"}, "the gap, in eV": {"r²SCAN+rVV10": -0.45, "PBEsol": -0.39, "LDA": -0.49, "HSE06": -0.35, "dielectric-dependent hybrid": -0.38, "methods_agree_on_the_sign": "yes"}}, "r²SCAN+rVV10_structure": {"cell_A": [[7.994, 0.023, -0.003], [0.023, 7.994, -0.003], [-0.003, -0.003, 7.921]], "fractional_positions": {"Ba": "0.9945 0.9996 0.9968; 0.9946 0.9995 0.5047; 0.4997 0.9997 0.9976; 0.4995 0.9995 0.5040; 0.4996 0.4945 0.9968; 0.4995 0.4946 0.5047", "La": "0.9847 0.4847 0.9941; 0.9851 0.4851 0.5107", "Ti": "0.2411 0.2428 0.2519; 0.2502 0.2419 0.7523; 0.2380 0.7380 0.2543; 0.2403 0.7403 0.7548; 0.7414 0.2414 0.2503; 0.7428 0.7411 0.2519; 0.7419 0.7502 0.7523", "Zn": "0.7461 0.2461 0.7503", "O": "0.2411 0.2622 0.0009; 0.0065 0.2676 0.2493; 0.2494 0.0090 0.2490; 0.2413 0.2621 0.4965; 0.0112 0.2715 0.7491; 0.2465 0.0043 0.7492; 0.2495 0.7495 0.9976; 0.0064 0.7461 0.2479; 0.2461 0.5064 0.2479; 0.2494 0.7494 0.4965; 0.0072 0.7427 0.7481; 0.2427 0.5072 0.7481; 0.7652 0.2652 0.0119; 0.5034 0.2539 0.2498; 0.7539 0.0034 0.2498; 0.7652 0.2652 0.4877; 0.4861 0.2532 0.7496; 0.7532 0.9861 0.7496; 0.7622 0.7411 0.0009; 0.5090 0.7494 0.2490; 0.7676 0.5065 0.2493; 0.7621 0.7413 0.4965; 0.5043 0.7465 0.7492; 0.7715 0.5112 0.7491"}}, "notes_on_the_results": {"doubts": ["In the LDA a vibration that carries a dipole is so soft that the static permittivity along c (the most polarisable axis in PBEsol) is uncertain by more than 20%.", "In r²SCAN+rVV10 and PBEsol a field of 1 MV/cm seems to switch the cell to another polarisation or form, which may even lie slightly lower, so the permittivity between the fields includes that jump, and may not be reversible.", "In r²SCAN+rVV10, PBEsol and the LDA the cell is polar, so its permittivity may be a frozen ferroelectric's, and far from that at room temperature."]}, "run_times": ["a search with the learned potential PET-MAD (40 atoms): 186 s on 16 vCPUs (Intel Xeon).", "PBEsol relaxation in VASP, 2 runs (40 atoms): 677 to 810 s each on 32 vCPUs (AMD EPYC, Intel Xeon).", "PBEsol forces on displaced atoms in VASP, 8 runs (40 atoms): 1,585 to 2,780 s each on 32 vCPUs (AMD EPYC).", "r²SCAN+rVV10 relaxation in VASP, 2 runs (40 atoms): 1,303 to 2,141 s each on 32 vCPUs (AMD EPYC).", "PBEsol permittivity and Born charges by perturbation theory in VASP, 2 runs (40 atoms): 2,611 to 3,638 s each on 32 vCPUs (AMD EPYC, Intel Xeon).", "r²SCAN+rVV10 forces on displaced atoms in VASP, 7 runs (40 atoms): 868 to 2,081 s each on 32 vCPUs (AMD EPYC, Intel Xeon).", "r²SCAN+rVV10 forces on a crystal that slides across the grid in VASP, 2 runs (40 atoms): 406 to 1,661 s each on 16 vCPUs (AMD EPYC, Intel Xeon).", "r²SCAN+rVV10 relaxation under constant forces in VASP, 6 runs (40 atoms): 1,113 to 2,689 s each on 32 vCPUs (AMD EPYC, Intel Xeon).", "r²SCAN+rVV10 levels on a fine mesh in VASP (40 atoms): 884 s on 32 vCPUs (Intel Xeon).", "PBEsol relaxation under constant forces in VASP, 2 runs (40 atoms): 696 to 1,037 s each on 32 vCPUs (AMD EPYC).", "PBEsol levels on a fine mesh in VASP, 2 runs (40 atoms): 606 to 702 s each on 32 vCPUs (AMD EPYC).", "LDA relaxation in VASP (40 atoms): 553 s on 32 vCPUs (AMD EPYC).", "LDA forces on displaced atoms in VASP, 2 runs (40 atoms): 474 to 2,399 s each on 32 vCPUs (AMD EPYC).", "LDA permittivity and Born charges by perturbation theory in VASP (40 atoms): 2,184 s on 32 vCPUs (AMD EPYC).", "LDA relaxation under constant forces in VASP, 2 runs (40 atoms): 562 to 625 s each on 32 vCPUs (Intel Xeon).", "LDA levels on a fine mesh in VASP (40 atoms): 413 s on 32 vCPUs (Intel Xeon).", "HSE06 single point in VASP (40 atoms): 1,287 s on 32 vCPUs (AMD EPYC).", "dielectric-dependent hybrid single point in VASP (40 atoms): 1,056 s on 32 vCPUs (AMD EPYC)."]}